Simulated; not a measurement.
{"formula": "Ba6Ni5O15", "space_group": "R32", "property": "vacancy", "of": {"defect": "Ba vacancy", "charge": 0}, "method": {"name": "r²SCAN+U (U = 2.4 eV on Ni) supercell, relaxed in a fixed cell", "program": "dft"}, "notes": ["Only the neutral defect was calculated, though in a crystal with a gap a charged one may cost less.", "An element's sites are numbered in the order in which the structure lists them.", "The remaining notes are on the crystal's structure and ground state.", "In our tests on oxides of divalent Mn or Ni, the gap in r²SCAN with a U was mostly too narrow, by up to 1.8 eV.", "r²SCAN+U can choose the wrong magnetic order, or give one to a crystal that really has none."], "caution": "Some of these results are doubtful; see the notes after them.", "values": {"formation_energy_with_its_atom_put_in_its_element_eV": null, "element_as": null, "change_of_net_moment_muB": null}, "structure": {"cell": {"a": 9.937, "c": 12.726}, "sites": [["Ba", "9d", 0.6487, 0, 0], ["Ba", "9e", 0.3355, 0, 0.5], ["Ni", "3a", 0, 0, 0], ["Ni", "6c", 0, 0, 0.2099], ["Ni", "6c", 0, 0, 0.4049], ["O", "9e", 0.8564, 0, 0.5], ["O", "18f", 0.0076, 0.1499, 0.6865], ["O", "18f", 0.0141, 0.8596, 0.1239]], "relaxed_in": "r²SCAN+U (U = 2.4 eV on Ni)", "starting_structure": "a calculated one from the Materials Project"}, "ground_state": {"method": "r²SCAN+U", "program": "dft", "energy_above_hull_meV_per_atom": 0, "magnetic_order": "ferromagnetic", "kind_of_order_is_decided_in_this_method": false}, "notes_on_the_results": {"notes": ["Another defect let the crystal relax to a form that is 2 meV per atom lower, so the crystal is unstable at 0 K, and these numbers are for the undistorted form.", "Its energy isn't settled. With the atom put back, the supercell doesn't return to the crystal's state, but stays 0.75 eV above it. It changes how the orbitals are filled over 5.1 Å away, so the supercell has left the crystal's state. In a supercell of 104 atoms that repeats every 12.2 Å, the calculation gave 6.96 eV for the vacancy on Ba2, against bcc Ba (space group Im-3m). Relaxed again without the vacancy, the supercell stays 0.75 eV above the undistorted crystal, so the vacancy is set against the undistorted one, with only 0.05 eV taken off for that. The cell's net moment changed by −2.00 μB. A lone vacancy's energy in this crystal may be very different, so nothing here counts as a value. A learned potential (PET-OMat) gave DFT its first guess. Two further starting structures for DFT, on one of the sites, had a new bond between two of the vacancy's anions. Those gave no clearly lower form.", "The remaining notes are on the crystal's structure and ground state.", "The magnetic order is undecided, since the lowest states are too close to rank with confidence. The spins lie 7.1 Å or more apart and hardly couple, so they would be paramagnetic at all but the lowest temperatures."]}, "run_times": {"this_property": ["The learned potential PET-OMat, relaxations of a supercell with a vacancy (103 atoms, 2 defect positions): 91 s on 16 vCPUs (Intel Xeon).", "r²SCAN+U relaxation in a fixed cell, 14 runs (4 k-points, spin-polarised): from 2.0 min (103 atoms, 8 steps) to 13 min (104 atoms, 18 steps) on 16 vCPUs (AMD EPYC), summing to 85 min.", "r²SCAN+U single point (26 atoms, 16 k-points, spin-polarised): 26 s on 4 vCPUs (AMD EPYC).", "r²SCAN+U single point, 4 runs (spin-polarised): from 25 s (26 atoms, 108 k-points) to 11 min (104 atoms, 3×3×3 k-mesh) on 16 vCPUs (AMD EPYC), summing to 25 min.", "Together these used 30 vCPU-hours.", "Its runs, timed or not, include those on the perfect crystal, but not any shared ones behind its element's energy."]}}